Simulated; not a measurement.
{"formula": "AlTaO4", "space_group": "Pbcn", "property": "point defect", "of": {"defect": "Tm on Ta's site"}, "method": {"name": "HSE06 supercell at one k-point, with the atoms held where r²SCAN left them after a search in PBEsol, and corrected for its size, with the 4f electrons of Tm held in the core, as many as Tm³⁺ has", "program": "VASP 6.6.1, with our DFT code for the band gap and the permittivities, and pydefect 0.10.1 for the correction", "known_error": "This sort of defect wasn't checked systematically, but donors' levels deeper than 0.1 eV were 0.3 eV from measured ones on average, and anion vacancies' 0.5 eV; any level at which the 4f shell of Tm gains or loses an electron is missing, and so is any charge that needs one; it binds localised holes less deeply than our study in r²SCAN, by up to 2 eV in the widest gaps."}, "notes": ["Charges from 0 to −2 were calculated, in a supercell of 96 atoms whose images lie 9.5 Å apart. There, at one mean-value k-point, away from Γ, VASP relaxed seven defect structures with PBEsol, and then, with r²SCAN, the best at each charge that the defect held. A relaxation stops, often at its first step in the second functional, once it is predicted to gain under 4 meV more in the first or 8 meV in the second, and that gain is counted. One that runs out of steps may have up to 50 meV left. The size correction (after Kumagai and Oba) uses a static permittivity of 17 to 46 by axis.", "The 4f electrons of Tm are held in the core, so any band edge, level or trapping that they would bring is left out.", "Only the nearest neighbours are listed, so longer bonds may be left out.", "In such a compound of Ta, HSE06's gap may be too wide as well as too narrow, and the levels' depths err with it.", "The remaining notes are on the crystal's structure and ground state.", "In a wide-gap oxide of Ti, V, Nb, Ta, Mo or W, the gap in r²SCAN is typically 0 to 15% below the measured edge of absorption, by our tests."], "structure": {"cell": {"a": 4.473, "b": 11.286, "c": 4.759}, "sites": [["Al", "4c", 0, 0.0651, 0.25], ["Ta", "4c", 0, 0.3319, 0.25], ["O", "8d", 0.2261, 0.1873, 0.081], ["O", "8d", 0.2329, 0.0573, 0.5771]], "relaxed_in": "r²SCAN", "starting_structure": "a measured one from the Crystallography Open Database"}, "values": {"host_band_gap_eV": 4.96, "stable_charges": [0, -1, -2], "further_charges_may_be_stable": true, "transition_levels": [{"charges": "0/-1", "above_valence_band_eV": null, "below_conduction_band_eV": null}, {"charges": "-1/-2", "above_valence_band_eV": 0.96, "below_conduction_band_eV": 4.0}]}, "ground_state": {"method": "r²SCAN", "program": "our DFT code", "energy_above_hull_meV_per_atom": 0, "magnetic_order": "none"}, "notes_on_the_results": {"notes": ["VASP then ran HSE06 on three of the defect's structures and on the perfect cell, with the atoms held. Those are the states that were stable in r²SCAN or might become so, and the hybrid hasn't tested any other charge. The valence-band top is the perfect cell's highest level, moved by r²SCAN's step from its k-point to the true top, and the gap of 5.0 eV is HSE06's by our DFT code. These values leave out spin–orbit coupling, which narrows the ground state's gap by 0.02 eV.", "As the Fermi level rises through the gap, the defect's charge goes from 0 to −1, then −2. (0/−1) isn't settled: at a charge of 0, a further hole may well be held like the one before it, but this method can't show by how much. (−1/−2) lies 0.96 eV above the valence-band top and 4.00 eV below the conduction-band bottom. It isn't known whether the defect can turn positive.", "Counting from the valence-band top, the study from r²SCAN's energies, in the same gap, has (0/−1) not settled; (−1/−2) at 1.44 eV. That study's energy at a charge of −1 isn't plain r²SCAN's, whose self-interaction tends to spread a carrier. The trapped hole's energy is taken from its orbital, as calculated in the same structure without that carrier.", "At a charge of −2, it has 6 O at 2.07 to 2.28 Å, where Ta had 6 O at 1.91 to 2.08 Å. At a charge of −1, with one unpaired electron and 72% of the atoms' spin on one O, it has 6 O at 2.05 to 2.27 Å, where Ta had 6 O at 1.91 to 2.08 Å.", "With self-interaction taken out, the study in r²SCAN traps a hole 1.44 eV from the valence-band top, at a charge of −1. Methods can differ by half an eV or more on such a carrier, even on one structure."]}, "run_times": {"this_property": ["Our DFT code, r²SCAN single point (24 atoms, 40 k-points): 12 s on 4 vCPUs (Intel Xeon Platinum 8259CL).", "Our DFT code, HSE06 single point with band energies (24 atoms, 30 k-points, bands at 3 k-points): 61 s on 16 vCPUs (AMD EPYC).", "Our DFT code, r²SCAN single point with band energies (24 atoms, 108 k-points, bands at 4 k-points): 14 s on 4 vCPUs (AMD EPYC).", "Our DFT code, r²SCAN DFPT Γ-point phonons, permittivity and Born charges with their ground state (24 atoms, 40 k-points, further k-points of its own for the field's response): 39 s on 16 vCPUs (AMD EPYC).", "pydefect, finite-size charge corrections, 15 runs: 2 to 7 s each on 4 vCPUs, summing to 52 s.", "Its runs, timed or not, include those on the perfect crystal, and the semilocal search for the defect's structures."]}}